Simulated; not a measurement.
{"formula": "RaGd2PdO5", "space_group": "P4/mbm", "property": "band gap", "method": {"name": "HSE06, without phonons or spin–orbit coupling, but for the values that name the coupling", "program": "dft", "known_error": "We have no test on such crystals, and in our tests on nine compounds of Pd, Pt or Ir without moments, none an oxide, fluoride or chloride, HSE06 missed the measured gap by 0.3 eV on average, either way."}, "notes": ["HSE06's band edges were sought on its k-mesh, at points where the ground state's bands lie at or near their edges, and where its own levels pointed to a narrower gap. So a place that symmetry doesn't fix is usually taken from those bands, and is only rough.", "That is with the moments along c, and is only an estimate, since a magnet's band edges may be other states in the two methods.", "Coordinates of k are in the reciprocal axes of the conventional cell.", "The remaining notes are on the crystal's structure and ground state.", "Nearly all the compounds of Ra from which the hull is built are copies of like elements' compounds, so a missing competing phase is likelier than usual.", "r²SCAN can choose the wrong magnetic order, or give one to a crystal that really has none."], "values": {"band_gap_eV": 3.86, "gap_type": "indirect", "valence_top_at": "Z", "conduction_bottom_at": "near k = (0.32, 0.25, 0.5)", "least_direct_gap_eV": 3.96, "least_direct_gap_at": "near k = (0.19, 0.19, 0.5)", "band_gap_with_spin_orbit_eV": 3.84}, "structure": {"cell": {"a": 6.651, "c": 5.924}, "sites": [["Ra", "2a", 0, 0, 0], ["Gd", "4h", 0.1739, 0.6739, 0.5], ["Pd", "2d", 0, 0.5, 0], ["O", "2b", 0, 0, 0.5], ["O", "8k", 0.3608, 0.8608, 0.2575]], "relaxed_in": "r²SCAN", "starting_structure": "a guess, made by putting other elements into another crystal's structure, with its cell estimated from like compounds, by learned potentials and a fit to DFT's volumes"}, "ground_state": {"method": "r²SCAN", "program": "dft", "energy_above_hull_meV_per_atom": 0, "band_gap_eV": 2.43, "band_gap_with_spin_orbit_eV": 2.41, "magnetic_order": "antiferromagnetic"}, "notes_on_the_results": {"notes": ["The gap with spin–orbit coupling is HSE06's, less the 0.02 eV that the coupling takes from the gap in r²SCAN on this structure."]}, "run_times": {"this_property": ["HSE06 single point with band energies (18 atoms, 3×3×3 k-mesh, bands at 10 k-points, spin-polarised): 42 s on 32 vCPUs (Intel Xeon)."]}}